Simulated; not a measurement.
{"formula": "BeZnSi2As4", "space_group": "I-4", "property": "infrared spectrum", "method": {"name": "r²SCAN, from the harmonic vibrations at Γ and the Born charges", "program": "dft", "known_error": "In our tests of r²SCAN on 200 measured infrared and Raman lines of 41 crystals, half of the frequencies were within 1.6% and nine in ten within 7%, soft ones worst, but no intensity was compared with a measurement."}, "notes": ["By symmetry, the optical modes are 3A, seen in Raman spectra alone; and 6B + 6E, seen in both Raman and infrared spectra.", "Only a few kinds of bond are examined in naming a mode's motion, so it may also stretch others.", "The lines are at their harmonic, transverse frequencies. Stability away from Γ wasn't calculated. Intensities are areas, averaged over directions and for a mole of the formula as it's written. A relative one has the largest as 100, and is null where symmetry forbids the line. Brackets give the direction of the field that is absorbed. Only the main shares of the kinetic energy are given.", "The remaining notes are on the crystal's structure and ground state.", "The gap in r²SCAN is typically 20 to 30% too narrow, by our tests."], "structure": {"cell": {"a": 5.464, "c": 10.814}, "sites": [["Be", "2a", 0, 0, 0], ["Zn", "2c", 0, 0.5, 0.25], ["Si", "2b", 0, 0, 0.5], ["Si", "2d", 0, 0.5, 0.75], ["As", "8g", 0.2374, 0.248, 0.8802]], "relaxed_in": "r²SCAN", "starting_structure": "a calculated one from the Open Quantum Materials Database"}, "values": {"infrared_active_lines": 12, "strongest_line_cm-1": 476, "its_intensity_km_per_mol": 645, "total_intensity_km_per_mol": 1783, "highest_polar_longitudinal_frequency_cm-1": 515, "lines": [{"frequency_cm-1": 102, "symmetry": "E (⊥ c)", "relative_intensity": 1, "raman_active": true, "kinetic_energy": "As 61%, Zn 30%"}, {"frequency_cm-1": 122, "symmetry": "B (∥ c)", "relative_intensity": 0, "raman_active": true, "kinetic_energy": "Zn 46%, As 43%"}, {"frequency_cm-1": 150, "symmetry": "E (⊥ c)", "relative_intensity": 0, "raman_active": true, "kinetic_energy": "As 80%"}, {"frequency_cm-1": 166, "symmetry": "B (∥ c)", "relative_intensity": 1, "raman_active": true, "kinetic_energy": "As 82%"}, {"frequency_cm-1": 198, "symmetry": "A", "relative_intensity": null, "raman_active": true, "kinetic_energy": "As 100%"}, {"frequency_cm-1": 209, "symmetry": "A", "relative_intensity": null, "raman_active": true, "kinetic_energy": "As 100%"}, {"frequency_cm-1": 230, "symmetry": "A", "relative_intensity": null, "raman_active": true, "kinetic_energy": "As 100%"}, {"frequency_cm-1": 231, "symmetry": "E (⊥ c)", "relative_intensity": 14, "raman_active": true, "kinetic_energy": "Zn 50%, As 48%"}, {"frequency_cm-1": 255, "symmetry": "B (∥ c)", "relative_intensity": 11, "raman_active": true, "kinetic_energy": "As 61%, Zn 38%"}, {"frequency_cm-1": 364, "symmetry": "B (∥ c)", "relative_intensity": 19, "raman_active": true, "kinetic_energy": "Si 71%, As 23%", "motion": "stretches Si–As"}, {"frequency_cm-1": 379, "symmetry": "E (⊥ c)", "relative_intensity": 6, "raman_active": true, "kinetic_energy": "Si 82%, As 18%", "motion": "stretches Si–As"}, {"frequency_cm-1": 400, "symmetry": "E (⊥ c)", "relative_intensity": 67, "raman_active": true, "kinetic_energy": "Si 80%, As 17%", "motion": "stretches Si–As"}, {"frequency_cm-1": 406, "symmetry": "B (∥ c)", "relative_intensity": 27, "raman_active": true, "kinetic_energy": "Si 82%, As 16%", "motion": "stretches Si–As"}, {"frequency_cm-1": 476, "symmetry": "E (⊥ c)", "relative_intensity": 100, "raman_active": true, "kinetic_energy": "Be 91%", "motion": "stretches Be–As"}, {"frequency_cm-1": 509, "symmetry": "B (∥ c)", "relative_intensity": 30, "raman_active": true, "kinetic_energy": "Be 85%", "motion": "stretches Be–As"}]}, "ground_state": {"method": "r²SCAN", "program": "dft", "energy_above_hull_meV_per_atom": 10, "magnetic_order": "none"}, "notes_on_the_results": {"notes": ["The Born charges, as means over directions and each element's atoms, are 1.28 for Be, 1.60 for Zn, 1.82 for Si and −1.63 for As."]}, "run_times": {"this_property": ["r²SCAN DFPT Γ-point phonons, permittivity and Born charges with their ground state (8 atoms, 128 k-points, 432-point k-mesh for the density and further k-points of its own for the field's response): 55 s on 16 vCPUs (AMD EPYC)."]}}